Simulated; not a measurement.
{"formula": "BeAl2O4", "space_group": "Pnma", "property": "lattice thermal conductivity", "of": {"temperature_K": 300}, "method": {"name": "the phonons' Boltzmann equation with three-phonon, four-phonon and isotope scattering, and wave-like tunnelling between branches, on forces from r²SCAN", "program": "Our DFT code, phono3py 4.13 and FourPhonon 1.3, with our own scripts for the force constants", "known_error": "In our test of r²SCAN near 300 K on 44 crystals that are bonded in three dimensions, it lay typically 13% above single crystals' measured values and 50% above polycrystals', and one in ten was off by a factor of 2."}, "notes": ["The conductivity is a mean over directions, for the perfect lattice as it is at 0 K, whether or not that survives to this temperature.", "The force constants were fitted to the forces in 50 randomly displaced supercells, with Born charges found by perturbation theory in our DFT code with r²SCAN.", "The strongest bonds set the cubic forces' share, which says little of a loosely held atom.", "The carriers' medians are weighted by the heat that each mode carries, and that of the free path needn't be the product of the other two. These medians follow whichever modes still carry the heat, so more scattering can raise them.", "Branches are counted from the lowest at each wavevector.", "The phonons' mesh has 189 wavevectors, and a listed mode's share of the heat is that of all its equivalent wavevectors together. The modes nearest Γ also stand for the longer waves that the mesh misses, so their shares, and those of the lowest frequencies, depend on the mesh.", "Tunnelling between branches is in the conductivity, and is left out of the shares of the heat and of the medians.", "The crystal is taken as perfectly ordered, and any mixing of its elements on one kind of site, as in a solid solution, would usually lower the conductivity, and greatly if their masses differ widely.", "An element's sites are numbered in the order in which the structure lists them.", "Wavevectors q are in the reciprocal axes of the conventional cell.", "The remaining notes are on the crystal's structure and ground state.", "The gap in r²SCAN is typically 20 to 30% too narrow, by our tests."], "values": {"conductivity_W_per_m_K": 28, "conductivity_by_axis_W_per_m_K": {"a": 20, "b": 30, "c": 34}, "isotopically_pure_conductivity_W_per_m_K": 29, "conductivity_in_100_nm_grains_W_per_m_K": 17, "conductivity_by_axis_within_one_100_nm_grain_W_per_m_K": {"a": 13, "b": 20, "c": 19}, "frequency_below_which_heat_is_carried_in_100_nm_grains_cm-1": {"50%": 203, "90%": 396}, "percent_of_heat_by_the_lowest_three_branches_in_100_nm_grains": 51, "lattice_thermal_diffusivity_mm2_per_s": 9.3, "isochoric_heat_capacity_MJ_per_m3_K": 3.04, "heat_carriers": {"median_free_path_nm": 46, "median_speed_km_per_s": 6.3, "median_lifetime_ps": 7.0, "percent_of_heat_capacity_that_carries_half_the_heat": 1.4}, "frequency_below_which_heat_is_carried_cm-1": {"50%": 166, "90%": 323}, "percent_of_heat_by_frequency_cm-1": {"0 to 100": 24, "100 to 150": 21, "150 to 200": 19, "200 to 250": 16, "250 to 300": 7, "300 to 350": 5, "350 to 400": 2, "400 to 450": 2, "over 450": 4}, "percent_of_heat_by_branch": {"1": 17, "2": 29, "3": 18, "4": 8, "5": 7, "6": 1, "7 to 84": 20}, "modes_that_carry_the_most_heat": [{"branch": 3, "at": "q = (0, 0, 1/9)", "equivalent_wavevectors": 2, "frequency_cm-1": 100, "speed_km_per_s": 12, "lifetime_ps": 42, "percent_of_heat": 6.0}, {"branch": 2, "at": "q = (0, 1/7, 1/9)", "equivalent_wavevectors": 4, "frequency_cm-1": 87, "speed_km_per_s": 7.1, "lifetime_ps": 49, "percent_of_heat": 4.8}, {"branch": 2, "at": "q = (1/3, 0, 1/9)", "equivalent_wavevectors": 4, "frequency_cm-1": 100, "speed_km_per_s": 6.7, "lifetime_ps": 34, "percent_of_heat": 3.8}, {"branch": 3, "at": "q = (0, 1/7, 0)", "equivalent_wavevectors": 2, "frequency_cm-1": 97, "speed_km_per_s": 11, "lifetime_ps": 19, "percent_of_heat": 2.5}, {"branch": 2, "at": "q = (1/3, 1/7, 1/9)", "equivalent_wavevectors": 8, "frequency_cm-1": 114, "speed_km_per_s": 6.5, "lifetime_ps": 13, "percent_of_heat": 2.2}, {"branch": 3, "at": "q = (0, 1/7, 1/9)", "equivalent_wavevectors": 4, "frequency_cm-1": 132, "speed_km_per_s": 11, "lifetime_ps": 9.5, "percent_of_heat": 2.1}, {"branch": 1, "at": "q = (1/3, 1/7, 1/9)", "equivalent_wavevectors": 8, "frequency_cm-1": 110, "speed_km_per_s": 6.4, "lifetime_ps": 12, "percent_of_heat": 2.0}, {"branch": 3, "at": "q = (1/3, 0, 0)", "equivalent_wavevectors": 2, "frequency_cm-1": 127, "speed_km_per_s": 10, "lifetime_ps": 11, "percent_of_heat": 1.9}], "heat_capacity_weighted_anharmonic_linewidth_percent_of_frequency": 0.64, "cubic_forces_at_classical_thermal_displacements_percent_of_harmonic": 11, "four_phonon_percent_of_heat_carrying_phonons_scattering": 3, "tunnelling_percent_of_conductivity": 3}, "measured": ["Measured: thermal conductivity 23 W/(m K) (single crystal, undoped).", "Measured: thermal conductivity 0.23 W/(cm K) (alexandrite, 300 K).", "Measured: thermal conductivity 0.23 W/(cm K), or 23 W/(m K) (alexandrite, 300 K).", "Measured: thermal conductivity 0.23 W/(cm K) (olivine, single crystal)."], "structure": {"cell": {"a": 9.403, "b": 5.473, "c": 4.422}, "sites": [["Be", "4c", 0.0925, 0.25, 0.4328], ["Al", "4a", 0, 0, 0], ["Al", "4c", 0.2726, 0.25, 0.9948], ["O", "4c", 0.0903, 0.25, 0.7868], ["O", "4c", 0.4333, 0.25, 0.2411], ["O", "8d", 0.1632, 0.0157, 0.2568]], "relaxed_in": "r²SCAN", "starting_structure": "a measured one from the Crystallography Open Database"}, "ground_state": {"method": "r²SCAN", "program": "our DFT code", "energy_above_hull_meV_per_atom": 0, "magnetic_order": "none"}, "notes_on_the_results": {"notes": ["The conductivity would be 3% higher without four-phonon scattering, and unchanged in the relaxation-time approximation.", "Our own correction for the longest sound waves, which phono3py's mesh samples poorly, gives 14% of the conductivity.", "The grains' walls are taken to scatter every phonon. The conductivity in grains includes 0.76 W/(m K) of tunnelling, which was calculated again with the walls' scattering added to the modes' widths. The values by axis within one grain include tunnelling.", "By the fitted force constants, the lowest optical mode at Γ is 161 cm⁻¹, moving the atoms mostly along b, with 48% of its kinetic energy on Al (39% on Al1) and 44% on O (20% on O3 and 15% on O2); and the lowest mode of the waves that double the cell, at q = (1/2, 0, 0), is 106 cm⁻¹, moving the atoms mostly along b, with 49% of its kinetic energy on O (24% on O3 and 13% on O2) and 44% on Al (24% on Al1 and 19% on Al2). A mode can be low because its atoms are heavy, so these shares needn't show which atom is held most loosely.", "A separate calculation of its harmonic spectrum, by frozen waves, found no imaginary mode at its own wavevectors.", "The remaining notes are on the crystal's structure and ground state.", "An estimate puts this formula's other structure higher. It rests on a stored DFT result in ABINIT's r²SCAN, shifted by a fit to the scale of our DFT code's r²SCAN. Only the shift depends on a structure that a learned potential relaxed."]}, "run_times": {"this_property": ["Drawing of randomly displaced supercells: 4 s on 4 vCPUs (AMD EPYC).", "Our DFT code, r²SCAN single point, 54 runs: from 7 s (84 atoms, 2×2×2 k-mesh) to 21 s (140 atoms, 2×2×2 k-mesh) on 16 vCPUs, summing to 9.8 min.", "Our DFT code, r²SCAN DFPT permittivity and Born charges with their ground state (28 atoms, 48 k-points, further k-points of its own for the field's response): 16 s on 16 vCPUs (AMD EPYC).", "phono3py and FourPhonon, phonon Boltzmann transport with three-phonon scattering and randomly sampled four-phonon processes, after a fit of force constants to given forces (28 atoms, 189 three-phonon q-points): 6.4 min on 16 vCPUs (AMD EPYC).", "Together these used 4.4 vCPU-hours."]}}